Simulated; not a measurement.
{"formula": "Ti6BN3", "space_group": "P2_1/m", "property": "relaxed structure and formation energy", "method": {"name": "r²SCAN", "program": "dft", "known_error": "On compounds other than oxides and halides in our tests, it missed measured formation enthalpies by 0.06 eV per atom and volumes by 1.6% on average. Its competing phases and elements may have used any of our builds. Put on one zero, their energies agreed within 0.13 meV per atom in nine of ten, but about one magnetic run in fifty ended in another state."}, "notes": ["A learned potential took the relaxation's first steps, and DFT finished it. No distortion of lower symmetry was looked for, except any that an order of spins or orbitals brings, so the crystal may be unstable against one.", "The hull is built from a list of measured and predicted phases of these elements, in the same method. Most of those were relaxed by a learned potential and then loosely by DFT, which in a few left the potential's cell as it was.", "In our tests the cohesive energies of 22 transition metals missed by 0.4 eV per atom on average, and a compound carries its elements' errors in proportion.", "The states at the Fermi level are averaged over about 0.1 eV.", "A label such as Ti1 counts that element's sites, in the structure's order.", "Our list of phases has no other structure of this formula, so none was compared."], "structure": {"cell": {"a": 9.009, "b": 3.004, "c": 9.327, "beta": 115.51}, "sites": [["Ti", "2e", 0.0415, 0.25, 0.3988], ["Ti", "2e", 0.254, 0.25, 0.7703], ["Ti", "2e", 0.4174, 0.25, 0.5749], ["Ti", "2e", 0.437, 0.25, 0.1166], ["Ti", "2e", 0.7688, 0.25, 0.7272], ["Ti", "2e", 0.8923, 0.25, 0.0662], ["B", "2e", 0.7838, 0.25, 0.4326], ["N", "2e", 0.0242, 0.25, 0.773], ["N", "2e", 0.4089, 0.25, 0.3413], ["N", "2e", 0.6552, 0.25, 0.062]], "relaxed_in": "r²SCAN", "before_relaxation": {"source": "a calculated one from the Alexandria database", "space_group": "P2_1/m", "cell": {"a": 9.044, "b": 3.021, "c": 9.329, "beta": 115.37}, "sites": [["Ti", "2e", 0.0419, 0.25, 0.3992], ["Ti", "2e", 0.2528, 0.25, 0.7699], ["Ti", "2e", 0.4174, 0.25, 0.5746], ["Ti", "2e", 0.4384, 0.25, 0.1159], ["Ti", "2e", 0.7686, 0.25, 0.7264], ["Ti", "2e", 0.8928, 0.25, 0.0659], ["B", "2e", 0.783, 0.25, 0.4336], ["N", "2e", 0.0228, 0.25, 0.7726], ["N", "2e", 0.4085, 0.25, 0.3399], ["N", "2e", 0.6553, 0.25, 0.0614]]}}, "values": {"formation_energy_eV_per_atom": -1.362, "energy_above_hull_meV_per_atom": 98, "cohesive_energy_eV_per_atom": 6.23, "band_gap_eV": 0.0, "states_at_fermi_level_per_eV_per_atom": 0.51, "unenhanced_sommerfeld_coefficient_mJ_per_K2_per_mol_of_atoms": 1.2, "density_g_per_cm3": 4.96, "volume_Å3_per_atom": 11.39, "magnetic_order": "none", "dimensions_of_bonding": 3, "is_polar": false, "nearest_neighbours_Å": {"Ti–N": 2.02, "Ti–B": 2.25}, "neighbours": {"Ti1": "2 N at 2.09 Å, 3 B (2 at 2.25 and 1 at 2.47 Å) and 11 Ti at 2.76 to 3.16 Å", "Ti2 and Ti3": "3 N at 2.06 to 2.15 Å, 2 B at 2.32 to 2.33 Å and 11 Ti at 2.79 to 3.16 Å", "Ti4": "4 N (2 at 2.13, 1 at 2.22 and 1 at 2.23 Å), 13 Ti at 2.93 to 3.23 Å and 1 B at 3.24 Å", "Ti5": "3 N (2 at 2.09 and 1 at 2.15 Å), 1 B at 2.81 Å and 12 Ti at 2.86 to 3.20 Å", "Ti6": "3 N (2 at 2.02 and 1 at 2.12 Å) and 12 Ti at 2.80 to 3.20 Å", "B": "8 Ti (7 at 2.25 to 2.47 and 1 at 2.81 Å)", "N1": "6 Ti at 2.02 to 2.15 Å", "N2 and N3": "6 Ti at 2.06 to 2.23 Å"}, "lowest_mixture_of_other_formulas": [{"formula": "Ti2N", "space_group": "P4_2/mnm", "share_of_atoms": 0.713, "formation_energy_eV_per_atom": -1.458, "structure_is_from": "the Materials Project"}, {"formula": "TiB2", "space_group": "P6/mmm", "share_of_atoms": 0.15, "formation_energy_eV_per_atom": -1.115, "structure_is_from": "the Materials Project"}, {"formula": "Ti6N5", "space_group": "C2/m", "share_of_atoms": 0.138, "formation_energy_eV_per_atom": -1.854, "structure_is_from": "Alexandria"}], "energy_above_that_mixture_meV_per_atom": 98}, "notes_on_the_results": {"notes": ["Through its 2 to 4 N, each Ti shares edges with 1 to 3 Ti, and corners with 8 to 14 Ti (Ti–N–Ti 86 to 178°). That count leaves out B.", "The formation energy is relative to ω-Ti (lower in r²SCAN than its usual form), α-rhombohedral B and N₂ molecules.", "This is the lowest state found from eight collinear starts. With the full k-points, and relaxed only where that promised a gain, this state lies within 0.1 meV per magnetic atom of parallel spins. The atoms that count as magnetic here are 1/3 of the Ti."]}, "run_times": {"relaxation_and_ground_state": ["The learned potential PET-MAD, first guess at the structure, which DFT may not use (20 atoms): 14 s on 4 vCPUs (AMD EPYC).", "r²SCAN single point, 4 runs (20 atoms): from 6 s (144 k-points, light settings) to 35 s (144 k-points, spin-polarised, light settings) on 16 vCPUs, summing to 69 s.", "r²SCAN single point, 6 runs: from 25 s (20 atoms, 144 k-points, spin-polarised, light settings) to 2.2 min (40 atoms, 72 k-points, spin-polarised, light settings) on 4 vCPUs, summing to 7.2 min.", "r²SCAN single point, 2 runs (20 atoms, spin-polarised): 3 s (144 k-points, light settings) and 6 s (390 k-points) on one H100 GPU.", "r²SCAN relaxation, 3 runs (20 atoms, 168 k-points, spin-polarised): from 34 s (2 steps) to 83 s (6 steps) on 16 vCPUs, summing to 2.9 min.", "r²SCAN relaxation (20 atoms, 168 k-points, spin-polarised, 2 steps): 4 s on one H100 GPU.", "r²SCAN single point with band energies (20 atoms, 210 k-points, bands at 294 k-points): 99 s on 4 vCPUs (AMD EPYC).", "Together these used 1.7 vCPU-hours and 13 s of an H100."]}}